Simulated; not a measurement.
{"formula": "SmCoGe", "space_group": "Pnma", "property": "electron–phonon coupling and superconductivity", "method": {"name": "An attempt at harmonic phonons and their coupling to the electrons by linear response in r²SCAN, without spin–orbit coupling, and then at the isotropic Eliashberg equations, with an assumed μ* of 0.13, the conventional value (arXiv:cond-mat/9604124), which we take at the phonons' root mean square energy", "program": "our DFT code", "known_error": "In our tests on 39 superconductors it gave 0.3 to 5.5 times the measured transition temperature, and typically 1.3 times, on 20 its λ was typically 1.5 times the value inferred from experiment, and a few metals that hardly superconduct, or don't, got transitions of up to 12 K, but no crystal in those tests has 4f moments."}, "notes": ["Our DFT code relaxed the crystal again in r²SCAN, where its volume is 4.2% smaller and its atoms move by up to 0.11 Å. Linear response gave its harmonic phonons and their coupling to the electrons, on a mesh that stands for a supercell 11 Å wide. The electrons' smearing of 0.4 eV, with which the phonons were calculated, can hide a weak charge-density wave. For the sums over the Fermi surface, the phonons and their coupling were interpolated onto a much denser mesh.", "The 4f moments of Sm, which would break the pairs and could remove any transition, are left out.", "The remaining notes are on the crystal's structure and ground state.", "A real form can lie above another if it is made at high pressure or temperature. DFT can also misrank two forms, as r²SCAN puts rutile above anatase, and hcp Co above bcc.", "Sm is calculated as trivalent, with its 4f electrons held in the core, so their moment and levels are left out. Its PAW file is pslibrary's, regenerated with an added f projector that was set by agreement with VASP.", "r²SCAN puts the magnetic metals Cr, Fe and Co too low in energy beside many of their compounds, so one that has been made can seem unstable, most of all where that element is among its competing phases.", "A non-collinear magnetic order, of which none was calculated, may be lower.", "r²SCAN can give a metal moments that are too large, or that the real one lacks, and can choose the wrong order."], "caution": "Some of these results are doubtful; see the notes after them.", "values": {"electron_phonon_coupling_lambda": null, "superconducting_temperature_without_4f_moments_K": null}, "structure": {"cell": {"a": 7.238, "b": 4.389, "c": 6.997}, "sites": [["Sm", "4c", 0.026, 0.25, 0.1948], ["Co", "4c", 0.3491, 0.25, 0.929], ["Ge", "4c", 0.1955, 0.25, 0.6053]], "relaxed_in": "r²SCAN", "starting_structure": "a calculated one from the Materials Project"}, "ground_state": {"method": "r²SCAN", "program": "our DFT code", "energy_above_hull_meV_per_atom": 59, "magnetic_order_without_4f_moments": "antiferromagnetic"}, "notes_on_the_results": {"notes": ["No value is given. The ground state has moments, which a run in PBEsol didn't keep, and this calculation is of the crystal without them.", "The run's numbers follow all the same. They may be far off.", "Coupling: λ = 0.31, with 0.45 states per eV per atom at r²SCAN's Fermi level. The density of states is averaged over much less than 0.1 eV, and a mean over that range differs from it. The phonons that couple have a logarithmic mean of 15.4 meV and a root mean square of 17.9 meV, so λ⟨ω²⟩ = 99 meV². That product goes inversely as the mass of the atoms that move, so it weighs light atoms most, and compares the strength of scattering only between crystals of like masses. The highest phonon is 30.8 meV.", "Phonons under 17.2 meV give half of λ. By wavevector, the 35% of the zone that couples most strongly gives half. The three lowest of the 36 branches give 18%. By the atoms that move, Sm gives 0.12, Co gives 0.11 and Ge gives 0.08.", "Transition: the isotropic Eliashberg equations give none down to 0.1 K with an assumed repulsion of μ* = 0.13, or even 0.10.", "The coupling makes the electrons 1 + λ = 1.31 times as heavy, and with that their heat capacity over the temperature is γ = 4.13 mJ/(mol K²) per formula unit. The bands alone give a plasma energy of E = 1.6 eV and a Fermi speed of v = 0.20 × 10⁶ m/s, in the mean over directions. With no isotropic transition, no gap, penetration depth or coherence length is given.", "With an eighth of the points on the mesh for the Fermi surface, λ comes out within 1%. The full mesh's density of states is within 3% of the converged one. The phonons' own mesh wasn't refined. At q = (0.5, 0, 0), q = (0.5, 0, 0.5), q = (0.5, 0.5, 0) and q = (0.5, 0.5, 0.5) in the reciprocal axes of the cell that is given, where a distortion would double the primitive cell, the phonons are merely interpolated, so an instability there could be missed.", "The remaining notes are on the crystal's structure and ground state.", "Another structure of this formula, one built by analogy with a form of CeCoGe, in space group P4/nmm, lies 47 meV per atom below the crystal."]}, "run_times": {"this_property": ["Our DFT code, r²SCAN single point, 2 runs (12 atoms): 12 s (48 k-points) and 43 s (400 k-points) on 4 vCPUs (Intel Xeon).", "Our DFT code, r²SCAN relaxation (12 atoms, 200 k-points, 7 steps): 44 s on 4 vCPUs (Intel Xeon 6975P-C).", "Our DFT code, r²SCAN DFPT electron–phonon coupling with its ground state, Boltzmann resistivity and Eliashberg equations (12 atoms, 216 k-points, 8-point q-mesh, 4,096-point fine k- and q-mesh): 70 min on 60 vCPUs (Intel Xeon).", "Together these used 70 vCPU-hours."]}}